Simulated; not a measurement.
{"formula": "SrZn2", "space_group": "Imma", "property": "electron–phonon coupling and superconductivity", "method": {"name": "Harmonic phonons and their coupling to the electrons by linear response in r²SCAN, without spin–orbit coupling, and then the isotropic Eliashberg equations, with an assumed μ* of 0.13, the conventional value (arXiv:cond-mat/9604124), which we take at the phonons' root mean square energy", "program": "dft", "known_error": "In our tests on 39 superconductors it gave 0.3 to 5.5 times the measured transition temperature, and typically 1.3 times, on 20 its λ was typically 1.5 times the value inferred from experiment, and a few metals that hardly superconduct, or don't, got transitions of up to 12 K."}, "notes": ["The mesh of phonons stands for a supercell 12 Å wide. The electrons' smearing of 0.4 eV, with which the phonons were calculated, can hide a weak charge-density wave. For the sums over the Fermi surface, the phonons and their coupling were interpolated onto a much denser mesh.", "Our own script gets the gap at 0 K, which is Δ and not 2Δ, from the isotropic transition by Mitrović's fit, the coherence length from that gap, and the penetration depth from λ and the plasma energy, as means over directions for a crystal without defects."], "caution": "Some of these results are doubtful; see the notes after them.", "structure": {"cell": {"a": 4.753, "b": 7.712, "c": 7.637}, "sites": [["Sr", "4e", 0, 0.25, 0.0548], ["Zn", "8h", 0, 0.0703, 0.6624]], "relaxed_in": "r²SCAN", "starting_structure": "a measured one from the Crystallography Open Database"}, "values": {"electron_phonon_coupling_lambda": 0.51, "lambda_by_the_element_that_moves": {"Sr": 0.18, "Zn": 0.33}, "three_lowest_branches_share_of_lambda_percent": 40, "most_strongly_coupled_share_of_the_zone_that_gives_half_of_lambda_percent": 42, "superconducting_temperature_K": 0.75, "superconducting_temperature_at_other_mu_star_K": {"0.10": 1.3, "0.16": 0.39}, "superconducting_temperature_anisotropic_K": 0.82, "superconducting_temperature_by_mcmillans_formula_K": 0.87, "superconducting_temperature_by_allen_and_dynes_formula_K": 0.89, "superconducting_gap_meV": 0.12, "london_penetration_depth_nm": 65, "coherence_length_nm": 600, "sommerfeld_coefficient_with_phonon_enhancement_mJ_per_K2_per_mol_of_formula_units": 5.4, "states_of_both_spins_at_fermi_level_per_eV_per_atom": 0.5, "plasma_energy_eV": 3.7, "root_mean_square_fermi_speed_1e6_m_per_s": 0.5, "coupling_weighted_logarithmic_mean_phonon_energy_meV": 9.1, "coupling_weighted_root_mean_square_phonon_energy_meV": 11, "lambda_times_mean_square_phonon_energy_meV2": 62, "phonon_energy_below_which_half_of_lambda_lies_meV": 9.6, "highest_phonon_energy_meV": 20}, "ground_state": {"method": "r²SCAN", "program": "dft", "energy_above_hull_meV_per_atom": 0, "magnetic_order": "none"}, "notes_on_the_results": {"notes": ["The anisotropic transition temperature is from equations that let the gap vary over the Fermi surface, and follow the density of states away from the Fermi level. At a quarter of that temperature, the middle 90% of the states at the Fermi level have gaps of 0.103 to 0.153 meV, a spread of 41% of their mean. With a transition under 1 K, that spread is unsure, and isn't among the values.", "With an eighth of the points on the mesh for the Fermi surface, λ comes out 7% higher, and the transition 0.3 K higher. That is usually mostly the coarser mesh's own error, and no error bar. The full mesh's density of states is within 3% of the converged one. The phonons' own mesh wasn't refined. At q = (0, 0.5, 0.5) and q = (0.5, 0.5, 0) in the reciprocal axes of the cell that is given, where a distortion would double the primitive cell, the phonons are merely interpolated, so an instability there could be missed."]}, "run_times": {"this_property": ["r²SCAN single point, 2 runs (6 atoms): 6 s (75 k-points) and 12 s (720 k-points) on 4 vCPUs (AMD EPYC).", "r²SCAN relaxation (6 atoms, 288 k-points, 5 steps): 18 s on 4 vCPUs (AMD EPYC).", "r²SCAN DFPT electron–phonon coupling with its ground state, Boltzmann resistivity and Eliashberg equations (6 atoms, 432 k-points, 16-point q-mesh, 8,192-point fine k- and q-mesh): 53 min on 60 vCPUs (AMD EPYC).", "Together these used 53 vCPU-hours."]}}